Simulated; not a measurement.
{"material": "amorphous In₀.₈Hf₀.₂O₁.₆ on GaN", "family": "amorphous insulators on GaN and silicon carbide", "design": {"channel": "GaN", "host": "In", "guest": "Hf", "share": 0.2, "nitrogen": 0}, "what": "one periodic stack of amorphous In₀.₈Hf₀.₂O₁.₆ and GaN(0001), with two interfaces", "formula": "Ga120Hf9In36H18N120O81", "method": "Quenched from the melt with the learned potential PET-MAD, and partly relaxed in r²SCAN with the channel's inner planes held. The barriers use this stack's line-up, HSE06 edges for the channel, and dielectric-dependent PBE0 edges for the vibrating glass. The channel is two mirrored halves, whose backs are capped with hydrogen and face each other across a gap.", "check_against_measurements": {"summary": "Barriers for holes were compared with 18 photoemission values from three groups, mostly of simple oxides on GaN. A change of insulator within one group's values was 0.63 eV off, against 1.03 eV for predicting no change, but among the metal oxides alone it was hardly better than predicting no change. Barriers for electrons failed the same check (1.6 eV off, no better than no change), and oxynitrides, the interface's own dipole and the other properties are unchecked.", "properties": {"barrier for holes": {"bar": "missed, with an error in a change of 0.63 eV, where 0.5 was allowed and predicting no change gives 1.03", "least_change_taken_as_resolved": "0.65 eV"}}, "failed": {"barrier for electrons": "an error in a change of 1.63 eV, against a bar of 0.50 and 1.60 for predicting no change"}}, "known_limit": "Against 12 measured cases on GaN and SiC, ten of this method's conduction edges were within about 0.8 eV, as often high as low. MgO's was about 3 eV too low, and that of an oxide of Al and Ti 1.5 eV too high. So a change in the barrier for electrons between insulators was no better than predicting none.", "caveats": ["By our own rule, a cell is partly crystallised if its cations' strongest Bragg peak is over half a perfect crystal's. Glassy ones have 0.15 to 0.4 of it, and some lie between.", "The hybrid's gaps of these glasses can miss those of real films by about 2 eV either way. Silica's is 9.9 eV against a measured 8.9 (Afanas'ev and Stesmans, 2000), and MgO's barriers on GaN are 2.3 eV for holes and 0.1 for electrons, against a measured 1.2 and 2.8 (Supardan and colleagues, 2019)."], "quench_ps": 13.8, "partly_crystallised": false, "strongest_bragg_peak_of_the_cations": 0.261, "barriers_ev": {"electrons": -1.63, "holes": 1.664}, "r2scan_gap_at_one_k_point_ev": 1.06, "largest_force_left_ev_angstrom": 0.095, "structure_from_learned_potential": {"lattice_angstrom": [[9.567, 5.524, 0.0], [-9.567, 5.524, 0.0], [0.0, 0.0, 47.343]], "sites_fractional": [["Ga", 0.9993, 0.4968, 0.5941], ["Ga", 0.1694, 0.833, 0.5933], ["Ga", 0.0025, 0.0001, 0.5919], ["Ga", 0.1701, 0.3352, 0.5931], ["Ga", 0.3365, 0.6648, 0.5923], ["Ga", 0.3375, 0.166, 0.5925], ["Ga", 0.5001, 0.4957, 0.5905], ["Ga", 0.6703, 0.8313, 0.5933], ["Ga", 0.5025, 0.9977, 0.5944], ["Ga", 0.6667, 0.3303, 0.5921], ["Ga", 0.8326, 0.6631, 0.5929], ["Ga", 0.8334, 0.1626, 0.5937], ["N", 0.1662, 0.6632, 0.5798], ["N", 0.3372, 0.9979, 0.5794], ["N", 0.1695, 0.1671, 0.5792], ["N", 0.3343, 0.4989, 0.5781], ["N", 0.5038, 0.8331, 0.5798], ["N", 0.502, 0.3297, 0.5779], ["N", 0.6678, 0.6658, 0.5788], ["N", 0.8351, 0.999, 0.579], ["N", 0.6672, 0.1631, 0.5795], ["N", 0.8352, 0.4984, 0.5793], ["N", 0.0009, 0.8311, 0.5797], ["N", 0.9996, 0.3308, 0.5802], ["Ga", 0.1662, 0.6659, 0.5385], ["Ga", 0.3343, 0.9997, 0.5383], ["Ga", 0.1673, 0.1671, 0.5381], ["Ga", 0.3331, 0.4998, 0.5375], ["Ga", 0.5007, 0.8337, 0.5384], ["Ga", 0.5002, 0.3324, 0.5374], ["Ga", 0.6671, 0.6671, 0.5378], ["Ga", 0.8334, 0.0001, 0.538], ["Ga", 0.6665, 0.1657, 0.5383], ["Ga", 0.8339, 0.4999, 0.5382], ["Ga", 0.0002, 0.8329, 0.5383], ["Ga", 0.9998, 0.333, 0.5386], ["N", 0.0, 0.5, 0.5243], ["N", 0.1667, 0.8333, 0.5243], ["N", 0.0, 0.0, 0.5243], ["N", 0.1667, 0.3333, 0.5243], ["N", 0.3333, 0.6667, 0.5243], ["N", 0.3333, 0.1667, 0.5243], ["N", 0.5, 0.5, 0.5243], ["N", 0.6667, 0.8333, 0.5243], ["N", 0.5, 0.0, 0.5243], ["N", 0.6667, 0.3333, 0.5243], ["N", 0.8333, 0.6667, 0.5243], ["N", 0.8333, 0.1667, 0.5243], ["Ga", 0.0, 0.5, 0.4829], ["Ga", 0.1667, 0.8333, 0.4829], ["Ga", 0.0, 0.0, 0.4829], ["Ga", 0.1667, 0.3333, 0.4829], ["Ga", 0.3333, 0.6667, 0.4829], ["Ga", 0.3333, 0.1667, 0.4829], ["Ga", 0.5, 0.5, 0.4829], ["Ga", 0.6667, 0.8333, 0.4829], ["Ga", 0.5, 0.0, 0.4829], ["Ga", 0.6667, 0.3333, 0.4829], ["Ga", 0.8333, 0.6667, 0.4829], ["Ga", 0.8333, 0.1667, 0.4829], ["N", 0.1667, 0.6667, 0.4694], ["N", 0.3333, 1.0, 0.4694], ["N", 0.1667, 0.1667, 0.4694], ["N", 0.3333, 0.5, 0.4694], ["N", 0.5, 0.8333, 0.4694], ["N", 0.5, 0.3333, 0.4694], ["N", 0.6667, 0.6667, 0.4694], ["N", 0.8333, 1.0, 0.4694], ["N", 0.6667, 0.1667, 0.4694], ["N", 0.8333, 0.5, 0.4694], ["N", 0.0, 0.8333, 0.4694], ["N", 1.0, 0.3333, 0.4694], ["Ga", 0.1667, 0.6667, 0.4281], ["Ga", 0.3333, 1.0, 0.4281], ["Ga", 0.1667, 0.1667, 0.4281], ["Ga", 0.3333, 0.5, 0.4281], ["Ga", 0.5, 0.8333, 0.4281], ["Ga", 0.5, 0.3333, 0.4281], ["Ga", 0.6667, 0.6667, 0.4281], ["Ga", 0.8333, 1.0, 0.4281], ["Ga", 0.6667, 0.1667, 0.4281], ["Ga", 0.8333, 0.5, 0.4281], ["Ga", 0.0, 0.8333, 0.4281], ["Ga", 1.0, 0.3333, 0.4281], ["N", 0.0, 0.5, 0.4145], ["N", 0.1667, 0.8333, 0.4145], ["N", 0.0, 0.0, 0.4145], ["N", 0.1667, 0.3333, 0.4145], ["N", 0.3333, 0.6667, 0.4145], ["N", 0.3333, 0.1667, 0.4145], ["N", 0.5, 0.5, 0.4145], ["N", 0.6667, 0.8333, 0.4145], ["N", 0.5, 0.0, 0.4145], ["N", 0.6667, 0.3333, 0.4145], ["N", 0.8333, 0.6667, 0.4145], ["N", 0.8333, 0.1667, 0.4145], ["Ga", 0.0, 0.5, 0.3732], ["Ga", 0.1667, 0.8333, 0.3732], ["Ga", 0.0, 0.0, 0.3732], ["Ga", 0.1667, 0.3333, 0.3732], ["Ga", 0.3333, 0.6667, 0.3732], ["Ga", 0.3333, 0.1667, 0.3732], ["Ga", 0.5, 0.5, 0.3732], ["Ga", 0.6667, 0.8333, 0.3732], ["Ga", 0.5, 0.0, 0.3732], ["Ga", 0.6667, 0.3333, 0.3732], ["Ga", 0.8333, 0.6667, 0.3732], ["Ga", 0.8333, 0.1667, 0.3732], ["N", 0.1667, 0.6667, 0.3597], ["N", 0.3333, 1.0, 0.3597], ["N", 0.1667, 0.1667, 0.3597], ["N", 0.3333, 0.5, 0.3597], ["N", 0.5, 0.8333, 0.3597], ["N", 0.5, 0.3333, 0.3597], ["N", 0.6667, 0.6667, 0.3597], ["N", 0.8333, 1.0, 0.3597], ["N", 0.6667, 0.1667, 0.3597], ["N", 0.8333, 0.5, 0.3597], ["N", 0.0, 0.8333, 0.3597], ["N", 1.0, 0.3333, 0.3597], ["H", 0.3333, 1.0, 0.3381], ["H", 0.1667, 0.1667, 0.3381], ["H", 0.3333, 0.5, 0.3381], ["H", 0.5, 0.8333, 0.3381], ["H", 0.6667, 0.6667, 0.3381], ["H", 0.6667, 0.1667, 0.3381], ["H", 0.8333, 0.5, 0.3381], ["H", 0.0, 0.8333, 0.3381], ["H", 1.0, 0.3333, 0.3381], ["Ga", 0.9983, 0.4985, 0.9976], ["Ga", 0.1698, 0.8375, 0.9978], ["Ga", 0.9974, 0.9975, 0.9997], ["Ga", 0.163, 0.3292, 0.0007], ["Ga", 0.331, 0.6671, 0.001], ["Ga", 0.331, 0.168, 0.9995], ["Ga", 0.5002, 0.5005, 0.001], ["Ga", 0.6636, 0.8311, 0.9997], ["Ga", 0.5014, 0.9996, 0.9998], ["Ga", 0.6652, 0.3359, 0.9992], ["Ga", 0.8334, 0.6663, 0.0005], ["Ga", 0.8314, 0.1636, 0.9962], ["N", 0.1635, 0.667, 0.0126], ["N", 0.3345, 0.0021, 0.0129], ["N", 0.1639, 0.1639, 0.0139], ["N", 0.3313, 0.4988, 0.0138], ["N", 0.4983, 0.8322, 0.014], ["N", 0.4976, 0.3329, 0.0136], ["N", 0.6663, 0.6666, 0.0139], ["N", 0.8307, 0.9994, 0.013], ["N", 0.6677, 0.1683, 0.0123], ["N", 0.8337, 0.4995, 0.0137], ["N", 0.0019, 0.8336, 0.0132], ["N", 0.9965, 0.3314, 0.0123], ["Ga", 0.1654, 0.6666, 0.054], ["Ga", 0.3333, 1.0, 0.0541], ["Ga", 0.1664, 0.1661, 0.0547], ["Ga", 0.3331, 0.4998, 0.0548], ["Ga", 0.5001, 0.8334, 0.0548], ["Ga", 0.4999, 0.3329, 0.0546], ["Ga", 0.667, 0.6671, 0.0548], ["Ga", 0.8332, 0.0007, 0.054], ["Ga", 0.6677, 0.1672, 0.0537], ["Ga", 0.8338, 0.4997, 0.0544], ["Ga", 0.0008, 0.8336, 0.0543], ["Ga", 0.9986, 0.3329, 0.0537], ["N", 0.0, 0.5, 0.0684], ["N", 0.1667, 0.8333, 0.0684], ["N", 0.0, 0.0, 0.0684], ["N", 0.1667, 0.3333, 0.0684], ["N", 0.3333, 0.6667, 0.0684], ["N", 0.3333, 0.1667, 0.0684], ["N", 0.5, 0.5, 0.0684], ["N", 0.6667, 0.8333, 0.0684], ["N", 0.5, 0.0, 0.0684], ["N", 0.6667, 0.3333, 0.0684], ["N", 0.8333, 0.6667, 0.0684], ["N", 0.8333, 0.1667, 0.0684], ["Ga", 0.0, 0.5, 0.1097], ["Ga", 0.1667, 0.8333, 0.1097], ["Ga", 0.0, 0.0, 0.1097], ["Ga", 0.1667, 0.3333, 0.1097], ["Ga", 0.3333, 0.6667, 0.1097], ["Ga", 0.3333, 0.1667, 0.1097], ["Ga", 0.5, 0.5, 0.1097], ["Ga", 0.6667, 0.8333, 0.1097], ["Ga", 0.5, 0.0, 0.1097], ["Ga", 0.6667, 0.3333, 0.1097], ["Ga", 0.8333, 0.6667, 0.1097], ["Ga", 0.8333, 0.1667, 0.1097], ["N", 0.1667, 0.6667, 0.1232], ["N", 0.3333, 1.0, 0.1232], ["N", 0.1667, 0.1667, 0.1232], ["N", 0.3333, 0.5, 0.1232], ["N", 0.5, 0.8333, 0.1232], ["N", 0.5, 0.3333, 0.1232], ["N", 0.6667, 0.6667, 0.1232], ["N", 0.8333, 1.0, 0.1232], ["N", 0.6667, 0.1667, 0.1232], ["N", 0.8333, 0.5, 0.1232], ["N", 0.0, 0.8333, 0.1232], ["N", 1.0, 0.3333, 0.1232], ["Ga", 0.1667, 0.6667, 0.1646], ["Ga", 0.3333, 1.0, 0.1646], ["Ga", 0.1667, 0.1667, 0.1646], ["Ga", 0.3333, 0.5, 0.1646], ["Ga", 0.5, 0.8333, 0.1646], ["Ga", 0.5, 0.3333, 0.1646], ["Ga", 0.6667, 0.6667, 0.1646], ["Ga", 0.8333, 1.0, 0.1646], ["Ga", 0.6667, 0.1667, 0.1646], ["Ga", 0.8333, 0.5, 0.1646], ["Ga", 0.0, 0.8333, 0.1646], ["Ga", 1.0, 0.3333, 0.1646], ["N", 0.0, 0.5, 0.1781], ["N", 0.1667, 0.8333, 0.1781], ["N", 0.0, 0.0, 0.1781], ["N", 0.1667, 0.3333, 0.1781], ["N", 0.3333, 0.6667, 0.1781], ["N", 0.3333, 0.1667, 0.1781], ["N", 0.5, 0.5, 0.1781], ["N", 0.6667, 0.8333, 0.1781], ["N", 0.5, 0.0, 0.1781], ["N", 0.6667, 0.3333, 0.1781], ["N", 0.8333, 0.6667, 0.1781], ["N", 0.8333, 0.1667, 0.1781], ["Ga", 0.0, 0.5, 0.2194], ["Ga", 0.1667, 0.8333, 0.2194], ["Ga", 0.0, 0.0, 0.2194], ["Ga", 0.1667, 0.3333, 0.2194], ["Ga", 0.3333, 0.6667, 0.2194], ["Ga", 0.3333, 0.1667, 0.2194], ["Ga", 0.5, 0.5, 0.2194], ["Ga", 0.6667, 0.8333, 0.2194], ["Ga", 0.5, 0.0, 0.2194], ["Ga", 0.6667, 0.3333, 0.2194], ["Ga", 0.8333, 0.6667, 0.2194], ["Ga", 0.8333, 0.1667, 0.2194], ["N", 0.1667, 0.6667, 0.233], ["N", 0.3333, 1.0, 0.233], ["N", 0.1667, 0.1667, 0.233], ["N", 0.3333, 0.5, 0.233], ["N", 0.5, 0.8333, 0.233], ["N", 0.5, 0.3333, 0.233], ["N", 0.6667, 0.6667, 0.233], ["N", 0.8333, 1.0, 0.233], ["N", 0.6667, 0.1667, 0.233], ["N", 0.8333, 0.5, 0.233], ["N", 0.0, 0.8333, 0.233], ["N", 1.0, 0.3333, 0.233], ["H", 0.3333, 1.0, 0.2545], ["H", 0.1667, 0.1667, 0.2545], ["H", 0.3333, 0.5, 0.2545], ["H", 0.5, 0.8333, 0.2545], ["H", 0.6667, 0.6667, 0.2545], ["H", 0.6667, 0.1667, 0.2545], ["H", 0.8333, 0.5, 0.2545], ["H", 0.0, 0.8333, 0.2545], ["H", 1.0, 0.3333, 0.2545], ["O", 0.1842, 0.8331, 0.6318], ["O", 0.5312, 0.8334, 0.6866], ["O", 0.8311, 0.5129, 0.9145], ["O", 0.2036, 0.7788, 0.8421], ["O", 0.4964, 0.0474, 0.7921], ["In", 0.8443, 0.4151, 0.7837], ["In", 0.0241, 0.2706, 0.8864], ["In", 0.9414, 0.5125, 0.8787], ["O", 0.0485, 0.6937, 0.736], ["O", 0.4755, 0.1517, 0.6897], ["O", 0.3615, 0.883, 0.7462], ["O", 0.4776, 0.2249, 0.7457], ["In", 0.3755, 0.4926, 0.8783], ["In", 0.3714, 0.0376, 0.9377], ["O", 0.7529, 0.1552, 0.6874], ["O", 0.8507, 0.292, 0.8939], ["O", 0.6658, 0.0687, 0.7446], ["In", 0.1042, 0.8651, 0.7087], ["O", 0.6426, 0.3764, 0.7967], ["O", 0.5555, 0.5671, 0.6801], ["O", 0.9091, 0.7443, 0.6901], ["O", 0.4049, 0.6221, 0.8444], ["In", 0.3467, 0.007, 0.657], ["O", 0.6572, 0.8335, 0.961], ["In", 0.173, 0.1725, 0.6514], ["O", 0.9846, 0.091, 0.909], ["O", 0.3266, 0.2989, 0.856], ["O", 0.3203, 0.1665, 0.9603], ["O", 0.8831, 0.6129, 0.8483], ["O", 0.4172, 0.6397, 0.9104], ["In", 0.8211, 0.0599, 0.7214], ["In", 0.5916, 0.1954, 0.8249], ["In", 0.0366, 0.7679, 0.8192], ["O", 0.0972, 0.4747, 0.8624], ["Hf", 0.0884, 0.1239, 0.7589], ["O", 0.9957, 0.4917, 0.6343], ["O", 0.187, 0.0392, 0.6817], ["Hf", 0.1871, 0.6979, 0.7662], ["In", 0.5892, 0.8039, 0.8392], ["O", 0.357, 0.7395, 0.7925], ["In", 0.8235, 0.3219, 0.6554], ["O", 0.811, 0.3907, 0.7413], ["In", 0.2008, 0.4098, 0.7175], ["O", 0.8264, 0.1567, 0.957], ["In", 0.6045, 0.0674, 0.8869], ["O", 0.7984, 0.9282, 0.6861], ["Hf", 0.334, 0.4987, 0.9423], ["O", 0.6872, 0.8976, 0.7987], ["O", 0.7982, 0.2564, 0.8121], ["In", 0.2236, 0.6139, 0.8302], ["In", 0.6514, 0.4836, 0.6541], ["O", 0.6564, 0.0135, 0.847], ["In", 0.6435, 0.2192, 0.7186], ["O", 0.5093, 0.4405, 0.9036], ["In", 0.1569, 0.1568, 0.9355], ["In", 0.4728, 0.3835, 0.7724], ["O", 0.6715, 0.3326, 0.6308], ["In", 0.8717, 0.8356, 0.6546], ["O", 0.834, 0.6717, 0.962], ["O", 0.3323, 0.1543, 0.6311], ["O", 0.9951, 0.1593, 0.8501], ["O", 0.2421, 0.5576, 0.684], ["Hf", 0.6902, 0.547, 0.8266], ["O", 0.616, 0.3723, 0.8518], ["O", 0.0053, 0.0057, 0.6311], ["O", 0.2905, 0.3215, 0.7458], ["In", 0.802, 0.3175, 0.9374], ["In", 0.8985, 0.7922, 0.8769], ["O", 0.4913, 0.4719, 0.6284], ["Hf", 0.6618, 0.9769, 0.6576], ["O", 0.6628, 0.3543, 0.9608], ["O", 0.0526, 0.5638, 0.796], ["O", 0.1826, 0.3431, 0.6319], ["O", 0.7113, 0.717, 0.8491], ["O", 0.3318, 0.6565, 0.9619], ["In", 0.4874, 0.8254, 0.9349], ["O", 0.801, 0.783, 0.9132], ["O", 0.3943, 0.9102, 0.9049], ["In", 0.6681, 0.528, 0.9361], ["O", 0.3385, 0.6576, 0.6309], ["In", 0.8439, 0.1008, 0.8199], ["O", 0.1918, 0.0324, 0.7393], ["O", 0.0224, 0.1261, 0.797], ["O", 0.5705, 0.2072, 0.9104], ["O", 0.8167, 0.656, 0.6318], ["O", 0.7535, 0.4211, 0.6858], ["In", 0.3411, 0.2059, 0.7102], ["Hf", 0.3355, 0.0409, 0.7711], ["In", 0.6474, 0.7321, 0.707], ["O", 0.4952, 0.9858, 0.9611], ["O", 0.2771, 0.0953, 0.9027], ["O", 0.2425, 0.5884, 0.7402], ["O", 0.6702, 0.9551, 0.9096], ["Hf", 0.4622, 0.2622, 0.8827], ["O", 0.6943, 0.8498, 0.6324], ["Hf", 0.8204, 0.9523, 0.934], ["O", 0.9897, 0.4973, 0.9584], ["In", 0.2449, 0.9103, 0.8766], ["O", 0.1793, 0.8485, 0.9585], ["O", 0.2747, 0.3222, 0.6857], ["In", 0.0042, 0.6824, 0.9397], ["In", 0.3549, 0.7503, 0.7101], ["O", 0.989, 0.002, 0.961], ["O", 0.2881, 0.1709, 0.7927], ["O", 0.6992, 0.6187, 0.737], ["In", 0.8429, 0.5701, 0.719], ["O", 0.4465, 0.0921, 0.8574], ["O", 0.5786, 0.7836, 0.7447], ["In", 0.7362, 0.7551, 0.7716], ["O", 0.8124, 0.1504, 0.6329], ["O", 0.5102, 0.9903, 0.6347], ["Hf", 0.5333, 0.8999, 0.7713], ["O", 0.2445, 0.8185, 0.6854], ["In", 0.1611, 0.1456, 0.8325], ["In", 0.1735, 0.6594, 0.6523], ["O", 0.0552, 0.7478, 0.8959], ["O", 0.5633, 0.5678, 0.7959], ["O", 0.8459, 0.6764, 0.7966], ["O", 0.1721, 0.8639, 0.785], ["O", 0.0247, 0.2226, 0.7311], ["O", 0.1784, 0.3294, 0.962], ["O", 0.2197, 0.3623, 0.908], ["In", 0.3664, 0.5108, 0.6553], ["O", 0.4991, 0.5087, 0.9614], ["O", 0.0698, 0.9324, 0.8482], ["O", 0.8971, 0.9528, 0.7492]]}, "structure_after_r2scan": {"lattice_angstrom": [[9.567, 5.524, 0.0], [-9.567, 5.524, 0.0], [0.0, 0.0, 47.343]], "sites_fractional": [["Ga", 0.9987, 0.4972, 0.5936], ["Ga", 0.1689, 0.8336, 0.5927], ["Ga", 0.0022, 0.0009, 0.5917], ["Ga", 0.1696, 0.3361, 0.5929], ["Ga", 0.3365, 0.6659, 0.5921], ["Ga", 0.3371, 0.1666, 0.5923], ["Ga", 0.4998, 0.4966, 0.5905], ["Ga", 0.67, 0.8322, 0.5932], ["Ga", 0.5021, 0.9985, 0.5942], ["Ga", 0.6661, 0.3309, 0.5921], ["Ga", 0.8328, 0.6641, 0.5931], ["Ga", 0.8329, 0.163, 0.5934], ["N", 0.1661, 0.6638, 0.5798], ["N", 0.3372, 0.9989, 0.5794], ["N", 0.1693, 0.168, 0.5793], ["N", 0.3344, 0.4999, 0.5782], ["N", 0.5039, 0.8341, 0.5798], ["N", 0.5017, 0.3307, 0.578], ["N", 0.668, 0.6666, 0.579], ["N", 0.8347, 0.9992, 0.579], ["N", 0.6668, 0.164, 0.5795], ["N", 0.8346, 0.4993, 0.5794], ["N", 0.0004, 0.8318, 0.5797], ["N", 0.9992, 0.3312, 0.5801], ["Ga", 0.1662, 0.6659, 0.5382], ["Ga", 0.3345, 0.0, 0.5381], ["Ga", 0.1673, 0.1672, 0.538], ["Ga", 0.3332, 0.4999, 0.5374], ["Ga", 0.5009, 0.834, 0.5382], ["Ga", 0.5002, 0.3327, 0.5374], ["Ga", 0.6672, 0.6673, 0.5378], ["Ga", 0.8333, 0.0001, 0.5379], ["Ga", 0.6663, 0.1659, 0.5382], ["Ga", 0.8337, 0.5001, 0.538], ["Ga", 0.9999, 0.8329, 0.5381], ["Ga", 0.9997, 0.333, 0.5383], ["N", 0.0, 0.5, 0.5243], ["N", 0.1667, 0.8333, 0.5243], ["N", 0.0, 0.0, 0.5243], ["N", 0.1667, 0.3333, 0.5243], ["N", 0.3333, 0.6667, 0.5243], ["N", 0.3333, 0.1667, 0.5243], ["N", 0.5, 0.5, 0.5243], ["N", 0.6667, 0.8333, 0.5243], ["N", 0.5, 0.0, 0.5243], ["N", 0.6667, 0.3333, 0.5243], ["N", 0.8333, 0.6667, 0.5243], ["N", 0.8333, 0.1667, 0.5243], ["Ga", 0.0, 0.5, 0.4829], ["Ga", 0.1667, 0.8333, 0.4829], ["Ga", 0.0, 0.0, 0.4829], ["Ga", 0.1667, 0.3333, 0.4829], ["Ga", 0.3333, 0.6667, 0.4829], ["Ga", 0.3333, 0.1667, 0.4829], ["Ga", 0.5, 0.5, 0.4829], ["Ga", 0.6667, 0.8333, 0.4829], ["Ga", 0.5, 0.0, 0.4829], ["Ga", 0.6667, 0.3333, 0.4829], ["Ga", 0.8333, 0.6667, 0.4829], ["Ga", 0.8333, 0.1667, 0.4829], ["N", 0.1667, 0.6667, 0.4694], ["N", 0.3333, 1.0, 0.4694], ["N", 0.1667, 0.1667, 0.4694], ["N", 0.3333, 0.5, 0.4694], ["N", 0.5, 0.8333, 0.4694], ["N", 0.5, 0.3333, 0.4694], ["N", 0.6667, 0.6667, 0.4694], ["N", 0.8333, 1.0, 0.4694], ["N", 0.6667, 0.1667, 0.4694], ["N", 0.8333, 0.5, 0.4694], ["N", 0.0, 0.8333, 0.4694], ["N", 1.0, 0.3333, 0.4694], ["Ga", 0.1667, 0.6667, 0.4281], ["Ga", 0.3333, 1.0, 0.4281], ["Ga", 0.1667, 0.1667, 0.4281], ["Ga", 0.3333, 0.5, 0.4281], ["Ga", 0.5, 0.8333, 0.4281], ["Ga", 0.5, 0.3333, 0.4281], ["Ga", 0.6667, 0.6667, 0.4281], ["Ga", 0.8333, 1.0, 0.4281], ["Ga", 0.6667, 0.1667, 0.4281], ["Ga", 0.8333, 0.5, 0.4281], ["Ga", 0.0, 0.8333, 0.4281], ["Ga", 1.0, 0.3333, 0.4281], ["N", 0.0, 0.5, 0.4145], ["N", 0.1667, 0.8333, 0.4145], ["N", 0.0, 0.0, 0.4145], ["N", 0.1667, 0.3333, 0.4145], ["N", 0.3333, 0.6667, 0.4145], ["N", 0.3333, 0.1667, 0.4145], ["N", 0.5, 0.5, 0.4145], ["N", 0.6667, 0.8333, 0.4145], ["N", 0.5, 0.0, 0.4145], ["N", 0.6667, 0.3333, 0.4145], ["N", 0.8333, 0.6667, 0.4145], ["N", 0.8333, 0.1667, 0.4145], ["Ga", 0.0, 0.5, 0.3732], ["Ga", 0.1667, 0.8333, 0.3732], ["Ga", 0.0, 0.0, 0.3732], ["Ga", 0.1667, 0.3333, 0.3732], ["Ga", 0.3333, 0.6667, 0.3732], ["Ga", 0.3333, 0.1667, 0.3732], ["Ga", 0.5, 0.5, 0.3732], ["Ga", 0.6667, 0.8333, 0.3732], ["Ga", 0.5, 0.0, 0.3732], ["Ga", 0.6667, 0.3333, 0.3732], ["Ga", 0.8333, 0.6667, 0.3732], ["Ga", 0.8333, 0.1667, 0.3732], ["N", 0.1667, 0.6667, 0.3597], ["N", 0.3333, 1.0, 0.3597], ["N", 0.1667, 0.1667, 0.3597], ["N", 0.3333, 0.5, 0.3597], ["N", 0.5, 0.8333, 0.3597], ["N", 0.5, 0.3333, 0.3597], ["N", 0.6667, 0.6667, 0.3597], ["N", 0.8333, 1.0, 0.3597], ["N", 0.6667, 0.1667, 0.3597], ["N", 0.8333, 0.5, 0.3597], ["N", 0.0, 0.8333, 0.3597], ["N", 1.0, 0.3333, 0.3597], ["H", 0.3333, 1.0, 0.3381], ["H", 0.1667, 0.1667, 0.3381], ["H", 0.3333, 0.5, 0.3381], ["H", 0.5, 0.8333, 0.3381], ["H", 0.6667, 0.6667, 0.3381], ["H", 0.6667, 0.1667, 0.3381], ["H", 0.8333, 0.5, 0.3381], ["H", 0.0, 0.8333, 0.3381], ["H", 1.0, 0.3333, 0.3381], ["Ga", 0.9976, 0.4999, 0.9979], ["Ga", 0.1685, 0.838, 0.9984], ["Ga", 0.9978, 0.9995, 0.0002], ["Ga", 0.163, 0.331, 0.0014], ["Ga", 0.331, 0.6696, 0.0016], ["Ga", 0.3312, 0.1691, 0.9999], ["Ga", 0.4997, 0.5017, 0.0014], ["Ga", 0.6646, 0.8334, 0.0001], ["Ga", 0.5012, 0.001, 0.0], ["Ga", 0.6653, 0.3367, 0.9995], ["Ga", 0.8325, 0.6675, 0.0009], ["Ga", 0.8316, 0.1655, 0.9968], ["N", 0.1629, 0.6682, 0.0127], ["N", 0.334, 0.0029, 0.013], ["N", 0.1647, 0.1658, 0.0141], ["N", 0.3315, 0.501, 0.0139], ["N", 0.4991, 0.8343, 0.0141], ["N", 0.498, 0.3343, 0.0136], ["N", 0.6657, 0.6679, 0.0139], ["N", 0.8314, 0.0014, 0.0132], ["N", 0.6676, 0.1694, 0.0124], ["N", 0.8333, 0.5006, 0.0137], ["N", 0.0012, 0.8347, 0.0133], ["N", 0.9965, 0.3332, 0.0125], ["Ga", 0.1651, 0.6667, 0.0543], ["Ga", 0.3333, 0.0001, 0.0544], ["Ga", 0.1665, 0.1663, 0.055], ["Ga", 0.3331, 0.5001, 0.055], ["Ga", 0.5003, 0.8338, 0.055], ["Ga", 0.5, 0.3331, 0.0548], ["Ga", 0.667, 0.6673, 0.055], ["Ga", 0.8332, 0.001, 0.0543], ["Ga", 0.6675, 0.1673, 0.054], ["Ga", 0.8337, 0.4999, 0.0545], ["Ga", 0.0006, 0.8337, 0.0545], ["Ga", 0.9985, 0.3332, 0.054], ["N", 0.0, 0.5, 0.0684], ["N", 0.1667, 0.8333, 0.0684], ["N", 0.0, 0.0, 0.0684], ["N", 0.1667, 0.3333, 0.0684], ["N", 0.3333, 0.6667, 0.0684], ["N", 0.3333, 0.1667, 0.0684], ["N", 0.5, 0.5, 0.0684], ["N", 0.6667, 0.8333, 0.0684], ["N", 0.5, 0.0, 0.0684], ["N", 0.6667, 0.3333, 0.0684], ["N", 0.8333, 0.6667, 0.0684], ["N", 0.8333, 0.1667, 0.0684], ["Ga", 0.0, 0.5, 0.1097], ["Ga", 0.1667, 0.8333, 0.1097], ["Ga", 0.0, 0.0, 0.1097], ["Ga", 0.1667, 0.3333, 0.1097], ["Ga", 0.3333, 0.6667, 0.1097], ["Ga", 0.3333, 0.1667, 0.1097], ["Ga", 0.5, 0.5, 0.1097], ["Ga", 0.6667, 0.8333, 0.1097], ["Ga", 0.5, 0.0, 0.1097], ["Ga", 0.6667, 0.3333, 0.1097], ["Ga", 0.8333, 0.6667, 0.1097], ["Ga", 0.8333, 0.1667, 0.1097], ["N", 0.1667, 0.6667, 0.1232], ["N", 0.3333, 1.0, 0.1232], ["N", 0.1667, 0.1667, 0.1232], ["N", 0.3333, 0.5, 0.1232], ["N", 0.5, 0.8333, 0.1232], ["N", 0.5, 0.3333, 0.1232], ["N", 0.6667, 0.6667, 0.1232], ["N", 0.8333, 1.0, 0.1232], ["N", 0.6667, 0.1667, 0.1232], ["N", 0.8333, 0.5, 0.1232], ["N", 0.0, 0.8333, 0.1232], ["N", 1.0, 0.3333, 0.1232], ["Ga", 0.1667, 0.6667, 0.1646], ["Ga", 0.3333, 1.0, 0.1646], ["Ga", 0.1667, 0.1667, 0.1646], ["Ga", 0.3333, 0.5, 0.1646], ["Ga", 0.5, 0.8333, 0.1646], ["Ga", 0.5, 0.3333, 0.1646], ["Ga", 0.6667, 0.6667, 0.1646], ["Ga", 0.8333, 1.0, 0.1646], ["Ga", 0.6667, 0.1667, 0.1646], ["Ga", 0.8333, 0.5, 0.1646], ["Ga", 0.0, 0.8333, 0.1646], ["Ga", 1.0, 0.3333, 0.1646], ["N", 0.0, 0.5, 0.1781], ["N", 0.1667, 0.8333, 0.1781], ["N", 0.0, 0.0, 0.1781], ["N", 0.1667, 0.3333, 0.1781], ["N", 0.3333, 0.6667, 0.1781], ["N", 0.3333, 0.1667, 0.1781], ["N", 0.5, 0.5, 0.1781], ["N", 0.6667, 0.8333, 0.1781], ["N", 0.5, 0.0, 0.1781], ["N", 0.6667, 0.3333, 0.1781], ["N", 0.8333, 0.6667, 0.1781], ["N", 0.8333, 0.1667, 0.1781], ["Ga", 0.0, 0.5, 0.2194], ["Ga", 0.1667, 0.8333, 0.2194], ["Ga", 0.0, 0.0, 0.2194], ["Ga", 0.1667, 0.3333, 0.2194], ["Ga", 0.3333, 0.6667, 0.2194], ["Ga", 0.3333, 0.1667, 0.2194], ["Ga", 0.5, 0.5, 0.2194], ["Ga", 0.6667, 0.8333, 0.2194], ["Ga", 0.5, 0.0, 0.2194], ["Ga", 0.6667, 0.3333, 0.2194], ["Ga", 0.8333, 0.6667, 0.2194], ["Ga", 0.8333, 0.1667, 0.2194], ["N", 0.1667, 0.6667, 0.233], ["N", 0.3333, 1.0, 0.233], ["N", 0.1667, 0.1667, 0.233], ["N", 0.3333, 0.5, 0.233], ["N", 0.5, 0.8333, 0.233], ["N", 0.5, 0.3333, 0.233], ["N", 0.6667, 0.6667, 0.233], ["N", 0.8333, 1.0, 0.233], ["N", 0.6667, 0.1667, 0.233], ["N", 0.8333, 0.5, 0.233], ["N", 0.0, 0.8333, 0.233], ["N", 1.0, 0.3333, 0.233], ["H", 0.3333, 1.0, 0.2545], ["H", 0.1667, 0.1667, 0.2545], ["H", 0.3333, 0.5, 0.2545], ["H", 0.5, 0.8333, 0.2545], ["H", 0.6667, 0.6667, 0.2545], ["H", 0.6667, 0.1667, 0.2545], ["H", 0.8333, 0.5, 0.2545], ["H", 0.0, 0.8333, 0.2545], ["H", 1.0, 0.3333, 0.2545], ["O", 0.1829, 0.834, 0.6313], ["O", 0.535, 0.8373, 0.6871], ["O", 0.8316, 0.5202, 0.9141], ["O", 0.214, 0.7859, 0.8413], ["O", 0.5043, 0.0549, 0.7911], ["In", 0.8554, 0.4124, 0.7828], ["In", 0.0332, 0.2807, 0.8863], ["In", 0.9468, 0.5201, 0.879], ["O", 0.0531, 0.6951, 0.7353], ["O", 0.4733, 0.1448, 0.6897], ["O", 0.3716, 0.8877, 0.7454], ["O", 0.4892, 0.234, 0.7449], ["In", 0.386, 0.5, 0.879], ["In", 0.3615, 0.0296, 0.9382], ["O", 0.7581, 0.1589, 0.6872], ["O", 0.8638, 0.3062, 0.8943], ["O", 0.6767, 0.0756, 0.7444], ["In", 0.0992, 0.8686, 0.7091], ["O", 0.6605, 0.3932, 0.7945], ["O", 0.5553, 0.5688, 0.6811], ["O", 0.894, 0.7477, 0.6932], ["O", 0.409, 0.6265, 0.8448], ["In", 0.3426, 0.0058, 0.6565], ["O", 0.6619, 0.8396, 0.9613], ["In", 0.1732, 0.1751, 0.6511], ["O", 0.9906, 0.1051, 0.9101], ["O", 0.3285, 0.3029, 0.8564], ["O", 0.3212, 0.167, 0.9605], ["O", 0.8918, 0.6178, 0.847], ["O", 0.4257, 0.6454, 0.9111], ["In", 0.8336, 0.0674, 0.7215], ["In", 0.5953, 0.2056, 0.8237], ["In", 0.0494, 0.7799, 0.8189], ["O", 0.1026, 0.4816, 0.8622], ["Hf", 0.1037, 0.1362, 0.7604], ["O", 0.9941, 0.4921, 0.6341], ["O", 0.1822, 0.0395, 0.6815], ["Hf", 0.1965, 0.7013, 0.7658], ["In", 0.5928, 0.804, 0.8374], ["O", 0.3675, 0.7449, 0.7919], ["In", 0.8235, 0.3233, 0.6549], ["O", 0.8194, 0.3897, 0.7405], ["In", 0.2117, 0.4158, 0.7176], ["O", 0.8272, 0.1595, 0.9575], ["In", 0.6009, 0.0646, 0.8861], ["O", 0.8021, 0.9348, 0.6862], ["Hf", 0.3329, 0.5052, 0.9432], ["O", 0.695, 0.9069, 0.7983], ["O", 0.8015, 0.2605, 0.8127], ["In", 0.2284, 0.6167, 0.8301], ["In", 0.6516, 0.4865, 0.6542], ["O", 0.6601, 0.0115, 0.8473], ["In", 0.6473, 0.2191, 0.7178], ["O", 0.5198, 0.4452, 0.9024], ["In", 0.1608, 0.1645, 0.9363], ["In", 0.5252, 0.4291, 0.7644], ["O", 0.6706, 0.3346, 0.631], ["In", 0.8708, 0.8392, 0.6546], ["O", 0.8302, 0.6712, 0.9622], ["O", 0.3326, 0.1566, 0.6311], ["O", 0.9977, 0.1594, 0.8511], ["O", 0.239, 0.5582, 0.6836], ["Hf", 0.7021, 0.5572, 0.8259], ["O", 0.6177, 0.3775, 0.8499], ["O", 0.0057, 0.0076, 0.6311], ["O", 0.3094, 0.3338, 0.7457], ["In", 0.8036, 0.3194, 0.9371], ["In", 0.9043, 0.7995, 0.8768], ["O", 0.4933, 0.4773, 0.6287], ["Hf", 0.6619, 0.9801, 0.6574], ["O", 0.6623, 0.3523, 0.9608], ["O", 0.063, 0.5629, 0.7947], ["O", 0.183, 0.3458, 0.6318], ["O", 0.7158, 0.7205, 0.8495], ["O", 0.3324, 0.6632, 0.9623], ["In", 0.4934, 0.8308, 0.9353], ["O", 0.8153, 0.7997, 0.9133], ["O", 0.3946, 0.9117, 0.9047], ["In", 0.6654, 0.5229, 0.937], ["O", 0.3382, 0.6602, 0.6309], ["In", 0.8474, 0.1061, 0.821], ["O", 0.2014, 0.0391, 0.7386], ["O", 0.0251, 0.1447, 0.7967], ["O", 0.5806, 0.2144, 0.9086], ["O", 0.8193, 0.6593, 0.6325], ["O", 0.7527, 0.4222, 0.6859], ["In", 0.3451, 0.2083, 0.7096], ["Hf", 0.3421, 0.0485, 0.7704], ["In", 0.6552, 0.7362, 0.7069], ["O", 0.4933, 0.9875, 0.9612], ["O", 0.2827, 0.0989, 0.9023], ["O", 0.2582, 0.5967, 0.7396], ["O", 0.6742, 0.9643, 0.9102], ["Hf", 0.4668, 0.265, 0.8824], ["O", 0.6934, 0.8509, 0.6328], ["Hf", 0.8255, 0.9634, 0.9346], ["O", 0.9875, 0.5001, 0.9586], ["In", 0.248, 0.9151, 0.8761], ["O", 0.1754, 0.8494, 0.9588], ["O", 0.2797, 0.3257, 0.6853], ["In", 0.0006, 0.6852, 0.9397], ["In", 0.3531, 0.755, 0.7084], ["O", 0.9921, 0.0081, 0.9616], ["O", 0.2653, 0.1483, 0.7924], ["O", 0.6904, 0.6008, 0.7389], ["In", 0.8462, 0.5681, 0.7192], ["O", 0.4504, 0.096, 0.8561], ["O", 0.6019, 0.7953, 0.7449], ["In", 0.7531, 0.7719, 0.7718], ["O", 0.8115, 0.1511, 0.6326], ["O", 0.5093, 0.9913, 0.6348], ["Hf", 0.5422, 0.9072, 0.7706], ["O", 0.2362, 0.8181, 0.685], ["In", 0.1638, 0.151, 0.8327], ["In", 0.1712, 0.66, 0.6516], ["O", 0.0591, 0.7512, 0.8954], ["O", 0.5825, 0.5875, 0.7954], ["O", 0.8617, 0.6987, 0.7967], ["O", 0.1836, 0.8649, 0.7838], ["O", 0.0368, 0.2311, 0.7317], ["O", 0.1799, 0.3343, 0.9625], ["O", 0.227, 0.3723, 0.9083], ["In", 0.3656, 0.5132, 0.655], ["O", 0.496, 0.5083, 0.9615], ["O", 0.0776, 0.9389, 0.8486], ["O", 0.9143, 0.9608, 0.7494]]}, "definitions": "The barrier for holes is the channel's valence edge less the insulator's, and that for electrons is the insulator's conduction edge less the channel's. By our own rule, the glass's valence edge passes over one filled level for every 20 anions, which in oxides usually puts it 0.2 to 0.7 eV under the highest, and with nitrogen can put it further. Its conduction edge passes over up to as many empty levels that are spread over fewer than ten atoms.", "run_times": ["r²SCAN and HSE06 on the channel's crystal (4 atoms): 11 s on 16 vCPUs (Intel Xeon).", "melt, quench and vibrations of the glass with PET-MAD, 6 runs (117 atoms): 931 to 2,139 s each on 4 vCPUs (AMD EPYC, Intel Xeon).", "r²SCAN relaxation of the glass in the DFT code, 6 runs (117 atoms): 132 to 347 s each on 16 vCPUs (AMD EPYC, Intel Xeon).", "levels of the glass in the DFT code, once with HSE06 and twice with dielectric-dependent PBE0, 6 runs (117 atoms): 385 to 1,039 s each on 16 vCPUs (AMD EPYC, Intel Xeon).", "melt and quench of the insulator on the channel with PET-MAD, 10 runs (294 atoms): 788 to 3,379 s each on 16 vCPUs (AMD EPYC, Intel Xeon).", "r²SCAN relaxation of the stack in the DFT code, 10 runs (384 atoms): 342 to 1,810 s each on 16 vCPUs (AMD EPYC, Intel Xeon)."]}